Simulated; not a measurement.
{"formula": "CsPO2S", "space_group": "P-1", "property": "lattice thermal conductivity", "of": {"temperature_K": 300}, "method": {"name": "the phonons' Boltzmann equation with three-phonon, four-phonon and isotope scattering, and wave-like tunnelling between branches, on forces from r²SCAN+rVV10", "program": "The DFT code, and phono3py 4.13, with our own scripts for the force constants, the four-phonon rates and the isotopes' scattering", "known_error": "In our test of r²SCAN near 300 K on 7 crystals with such strongly damped phonons, it was typically a factor of 1.4 from the measured value, and mostly too low. Our first tests had four-phonon rates from the quartic constants alone. With this record's method, on r²SCAN's or r²SCAN+rVV10's forces from the DFT code, 68 crystals' conductivities near 300 K lay a median of 12% above their measured values, and missed them by a factor of 1.3 on average. Most of those have no molecular ion."}, "notes": ["The crystal is taken as perfectly ordered, and any mixing of its elements on one kind of site, as in a solid solution, would usually lower the conductivity, and greatly if their masses differ widely.", "The conductivity is a mean over directions, for the perfect lattice as it is at 0 K, whether or not that survives to this temperature.", "The force constants were fitted to the forces in 142 randomly displaced supercells, with Born charges found by perturbation theory with r²SCAN.", "The strongest bonds set the cubic forces' share, which says little of a loosely held atom.", "The carriers' medians are weighted by the heat that each mode carries, and that of the free path needn't be the product of the other two. These medians follow whichever modes still carry the heat, so more scattering can raise them.", "Branches are counted from the lowest at each wavevector.", "The phonons' mesh has 343 wavevectors, and a listed mode's share of the heat is that of all its equivalent wavevectors together. The modes nearest Γ also stand for the longer waves that the mesh misses, so their shares, and those of the lowest frequencies, depend on the mesh.", "Tunnelling between branches is in the conductivity, and is left out of the shares of the heat and of the medians.", "An element's sites are numbered in the order in which the structure lists them.", "Wavevectors q are in the reciprocal axes of the conventional cell.", "The remaining notes are on the crystal's structure and ground state.", "The gap in r²SCAN+rVV10 is typically 20 to 30% too narrow, by our tests."], "caution": "Some of these results are doubtful; see the notes after them.", "structure": {"cell": {"a": 7.616, "b": 7.843, "c": 8.548, "alpha": 83.96, "beta": 65.77, "gamma": 76.32}, "sites": [["Cs", "2i", 0.1475, 0.168, 0.129], ["Cs", "2i", 0.3387, 0.6368, 0.3411], ["P", "2i", 0.2129, 0.197, 0.5832], ["P", "2i", 0.4232, 0.9065, 0.7322], ["O", "2i", 0.0845, 0.1873, 0.4945], ["O", "2i", 0.2425, 0.0073, 0.6792], ["O", "2i", 0.4369, 0.2001, 0.4456], ["O", "2i", 0.4799, 0.965, 0.2368], ["S", "2i", 0.1388, 0.3915, 0.7403], ["S", "2i", 0.3218, 0.7359, 0.9126]], "relaxed_in": "r²SCAN+rVV10", "starting_structure": "a calculated one from the Materials Project"}, "values": {"conductivity_W_per_m_K": 0.46, "conductivity_by_axis_W_per_m_K": {"a": 0.48, "b": 0.4, "c": 0.47}, "principal_conductivities_W_per_m_K": [0.39, 0.47, 0.53], "isotopically_pure_conductivity_W_per_m_K": 0.46, "conductivity_in_100_nm_grains_W_per_m_K": 0.41, "conductivity_by_axis_within_one_100_nm_grain_W_per_m_K": {"a": 0.43, "b": 0.36, "c": 0.42}, "frequency_below_which_heat_is_carried_in_100_nm_grains_cm-1": {"50%": 24, "90%": 423}, "percent_of_heat_by_the_lowest_three_branches_in_100_nm_grains": 67, "lattice_thermal_diffusivity_mm2_per_s": 0.34, "isochoric_heat_capacity_MJ_per_m3_K": 1.37, "heat_carriers": {"median_free_path_nm": 9.7, "median_speed_km_per_s": 1.5, "median_lifetime_ps": 5.6, "percent_of_heat_capacity_that_carries_half_the_heat": 0.66}, "frequency_below_which_heat_is_carried_cm-1": {"50%": 22, "90%": 284}, "percent_of_heat_by_frequency_cm-1": {"0 to 100": 89, "100 to 200": 1, "200 to 300": 0, "300 to 400": 0, "400 to 500": 2, "500 to 600": 1, "600 to 700": 2, "over 700": 4}, "percent_of_heat_by_branch": {"1": 25, "2": 25, "3": 21, "4": 3, "5": 3, "6": 2, "7 to 60": 21}, "modes_that_carry_the_most_heat": [{"branch": 3, "at": "q = (1/7, 0, 0)", "equivalent_wavevectors": 2, "frequency_cm-1": 22, "speed_km_per_s": 3.1, "lifetime_ps": 12, "percent_of_heat": 3.5}, {"branch": 3, "at": "q = (0, 0, 1/7)", "equivalent_wavevectors": 2, "frequency_cm-1": 19, "speed_km_per_s": 3.1, "lifetime_ps": 11, "percent_of_heat": 2.7}, {"branch": 3, "at": "q = (0, 1/7, 0)", "equivalent_wavevectors": 2, "frequency_cm-1": 19, "speed_km_per_s": 3.0, "lifetime_ps": 10.0, "percent_of_heat": 2.6}, {"branch": 1, "at": "q = (0, 1/7, 0)", "equivalent_wavevectors": 2, "frequency_cm-1": 8, "speed_km_per_s": 1.3, "lifetime_ps": 50, "percent_of_heat": 2.3}, {"branch": 1, "at": "q = (0, 0, 1/7)", "equivalent_wavevectors": 2, "frequency_cm-1": 7, "speed_km_per_s": 1.6, "lifetime_ps": 34, "percent_of_heat": 2.3}, {"branch": 2, "at": "q = (0, 0, 1/7)", "equivalent_wavevectors": 2, "frequency_cm-1": 10, "speed_km_per_s": 2.0, "lifetime_ps": 20, "percent_of_heat": 2.3}, {"branch": 3, "at": "q = (1/7, 0, 1/7)", "equivalent_wavevectors": 2, "frequency_cm-1": 22, "speed_km_per_s": 2.9, "lifetime_ps": 8.7, "percent_of_heat": 2.2}, {"branch": 2, "at": "q = (0, 1/7, 0)", "equivalent_wavevectors": 2, "frequency_cm-1": 10, "speed_km_per_s": 1.8, "lifetime_ps": 22, "percent_of_heat": 2.2}], "heat_capacity_weighted_anharmonic_linewidth_percent_of_frequency": 4.3, "cubic_forces_at_classical_thermal_displacements_percent_of_harmonic": 15, "four_phonon_percent_of_heat_carrying_phonons_scattering": 13, "tunnelling_percent_of_conductivity": 27}, "ground_state": {"method": "r²SCAN+rVV10", "program": "dft", "energy_above_hull_meV_per_atom": 15, "magnetic_order": "none"}, "notes_on_the_results": {"notes": ["The isotopes' scattering is by Tamura's formula, with each atom's density of modes from our own sum over 16,666 wavevectors, in place of phono3py's widths.", "The four-phonon rates are our own sum of the golden rule. Beside the quartic constants, their amplitude has the cubic ones in second order, which cancel much of the quartic term where stiff bonds swing.", "Resonances, which the three-phonon rates already count, are subtracted from the four-phonon ones, and a rate that then falls below zero is set to zero.", "The direction of the lowest principal value lies 21° from b.", "The mean conductivity may not be converged, since in the relaxation-time approximation it changes by 11% between a coarser mesh of phonons and this one.", "The value along c is rough, since in the relaxation-time approximation it changes by 27% between a coarser mesh of phonons and this one.", "The conductivity would be 11% higher without four-phonon scattering, and unchanged in the relaxation-time approximation.", "Our own correction for the longest sound waves, which phono3py's mesh samples poorly, gives 12% of the conductivity.", "The grains' walls are taken to scatter every phonon. The conductivity in grains includes 0.13 W/(m K) of tunnelling, which was calculated again with the walls' scattering added to the modes' widths. The values by axis within one grain include tunnelling.", "Tunnelling isn't calculated again for the mean values without four-phonon scattering and with one isotope of each element, but is held at 0.12 W/(m K).", "By the fitted force constants, the lowest optical mode at Γ is 34 cm⁻¹, with 86% of its kinetic energy on Cs (55% on Cs1 and 30% on Cs2); and the lowest mode of the waves that double the cell, at q = (0, 1/2, 0), is 20 cm⁻¹, moving the atoms mostly along a, with 57% of its kinetic energy on Cs (30% on Cs1 and 27% on Cs2), 15% on O, 14% on S and 14% on P. Under 40 cm⁻¹ the fit can be off by tens of cm⁻¹, and can hide a weak instability. A mode can be low because its atoms are heavy, so these shares needn't show which atom is held most loosely.", "At 300 K its phonons are strongly damped. Heat then also shifts their frequencies, which is left out, and can change the value by a third or more.", "A separate calculation of its harmonic spectrum, by frozen waves, found no imaginary mode at its own wavevectors."]}, "run_times": {"this_property": ["Drawing of randomly displaced supercells: 3 s on 4 vCPUs (AMD EPYC).", "r²SCAN+rVV10 single point, 146 runs: from 7 s (80 atoms, 2 k-points) to 39 s (100 atoms, 6 k-points) on 16 vCPUs (AMD EPYC), summing to 32 min.", "r²SCAN DFPT permittivity and Born charges with their ground state (20 atoms, 3×3×3 k-mesh, further k-points of its own for the field's response): 20 s on 16 vCPUs (AMD EPYC).", "phono3py and our own script, phonon Boltzmann transport with three-phonon scattering and randomly sampled four-phonon processes, after a fit of force constants to given forces (20 atoms, 343 three-phonon q-points): 26 min on 16 vCPUs (AMD EPYC).", "Together these used 16 vCPU-hours."]}}